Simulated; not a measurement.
{"property": "adsorption energy", "adsorbate": "SiH3", "adsorbate_name": "silyl radical", "adsorbate_formula": "H3Si", "surface": "bare TiN(100)", "series": ["Adsorption of SiHx on bare TiN(100), changing the number of H", "Adsorption of SiH3 on the metals, nitrides and oxides that meet in selective deposition, changing the surface"], "definition": "The energy of the slab with one adsorbate, less those of the relaxed clean slab and the free adsorbate, so that a negative one means binding. It has no zero-point, thermal or spin–orbit term.", "method": "Plane-wave PAW DFT, with a dipole correction and Gaussian smearing of 0.2 eV, extrapolated to none. r²SCAN+rVV10 relaxed the slabs at a cutoff of 570 eV with a shifted 2×2 mesh, and their energies are single points with a Γ-centred 3×3 mesh. rev-vdW-DF2, vdW-DF2 and RPBE each relaxed the lowest structure and its references again, with no search of its own (so a looser form may be lower in it) and with the slab scaled to its own lattice, at 510 eV (570 for vdW-DF2). The free adsorbate is in a box, at Γ with 0.01 eV of smearing. The DFT code's cutoffs are the middle of a smooth edge, and its single points have its search for lower electronic states. The slab's runs have no spin, and that with the adsorbate was tested for a magnetic state.", "slab": "The slab was cut from the bulk crystal, with 4 atomic layers. The lowest 2 are held at the bulk's places. Its cell has 52 Ti and 52 N, and one adsorbate on one side, which is 0.86 per nm².", "search": "The learned potential PET-MAD with D3 and another learned potential proposed poses from 208 starts and 48 further moves. DFT took a few steps in 10 trials, and went on to relax 4. The search was for the whole molecule, and didn't look for its reactions, whose products may lie much lower. Starts were put in contact, so a barrier may lie between the gas and a structure here.", "known_errors": "Against 5 measured energies of small molecules on RuO₂, IrO₂ and TiN, r²SCAN+rVV10 failed our check. It missed them by 0.47 eV on average (41% of their mean), mostly binding too strongly. The other methods' errors in the energies were 31% in rev-vdW-DF2, 17% in vdW-DF2 and 36% in RPBE. None of those adsorbates had Si. Against the RPA on its own structures, on Cu, Ru, Mo and TiN, r²SCAN+rVV10 bound molecules more strongly by 0.42 eV on average (44%, in 38 cases), and atoms and radicals by 0.45 eV (12%, in 17). rev-vdW-DF2 did so by 21% and 13%. In 70 random cases, two searches that were at least as thorough as this one differed by over 0.05 eV in five (by up to 1.2 eV, or about 50%), and in a sixth only one of them found a minimum with the molecule whole. So a lower structure is missed in a few per cent or more. In 25 cases, 1.3 to 2 times the area moved the energy by 0.02 eV on average (1%), and 0.19 at most. On ten metallic faces two more held layers moved CO's and O's energies by 0.06 eV on average (2%), and by 0.13 at most. ", "doubts": ["Some of these results are doubtful; see the notes after them."], "adsorption_energy_eV": {"r²SCAN+rVV10": -2.15, "rev-vdW-DF2": -2.03, "vdW-DF2": -1.83, "RPBE": -1.51}, "agreement": "The 4 functionals agree on the sign. They span 0.64 eV, or 30% of r²SCAN+rVV10's value.", "in_r²SCAN+rVV10": {"geometry": {"about": "A bond here is a distance within 0.4 Å of the sum of two covalent radii, or 0.3 Å with H.", "binding": "Its Si is bonded to 2 Ti of the surface; 1 of its H is bonded to 1 Ti of the surface.", "bonds_to_the_surface": {"adsorbate Si (which had bonds to 3 H) to surface Ti (which had 5 N among its neighbours)": {"ang": [2.64, 3.03], "bond_index_ICOBI": [0.62, 0.11]}, "adsorbate H (which had bonds to 1 Si) to surface Ti (which had 5 N among its neighbours)": {"ang": [2.06], "bond_index_ICOBI": [0.14]}}, "height_of_its_lowest_Si_over_the_outermost_N_and_Ti_ang": 2.44, "its_most_changed_bonds_free_and_adsorbed_ang": {"Si–H": [[1.482, 1.566], [1.482, 1.506], [1.482, 1.506]]}, "angles_free_and_adsorbed_deg": {"at its bonded Si": [[111.5, 111.5, 111.5], [96.6, 96.7, 104.1]]}, "largest_move_in_the_slab_but_for_H_ang": {"Ti": 0.15}, "shortest_distance_to_its_periodic_images_ang": 8.89}, "parts_of_the_energy_eV": {"straining_the_slab": 0.34, "straining_the_adsorbate": 0.33, "joining_the_two_in_those_shapes": -2.82}, "rVV10's_term_within_the_whole_eV": -0.2, "bader_charges_e": {"net_on_the_adsorbate's_atoms": -0.53, "at_its_closest_bonds_before_and_after": {"adsorbate H (which had bonds to 1 Si)": [-0.69, -0.71], "adsorbate Si (which had bonds to 3 H)": [2.07, 1.59], "surface Ti (which had 5 N among its neighbours)": [1.84, 1.82]}}, "dipole_of_the_free_adsorbate_debye": 0.02, "work_function_clean_and_covered_eV": [2.78, 3.54], "d_band_centre_of_the_clean_site_from_the_fermi_level_eV": {"Ti": 0.83}, "moments_muB": {"free_adsorbate": 1.0, "clean_slab": 0.0, "slab_with_the_adsorbate": 0.0, "of_which_on_the_adsorbate_by_hirshfeld": 0.0}, "vibrations": {"about": "Harmonic and unscaled. The slab is fixed but for atoms bonded to the adsorbate (unless 6.5 or more times as heavy as their partner), so some modes are partly the slab's. The zero-point change is with all of it fixed. The adsorbed list has only modes with over 12% of their kinetic energy on the adsorbate. Modes against the surface are rough, and those under 100 cm⁻¹ aren't listed.", "free_per_cm": [2242, 2241, 2203, 932, 931, 718], "adsorbed_per_cm": [2097, 2085, 1790, 1097, 916, 894, 558, 421, 342, 315, 182, 121], "change_of_zero_point_energy_on_adsorption_eV": 0.08}, "other_relaxed_structures": [{"binding": "Its Si is bonded to 1 N of the surface.", "closest_bonds": ["adsorbate Si (which had bonds to 3 H) to surface N (which had bonds to 5 Ti), 1.71 Å"], "energy_from_the_same_zero_eV": -1.87}], "structure": {"about": "In Å, from the slab's nearest atom, with z along the outward normal.", "cell_ang": [[10.77, 0.0, 0.0], [0.0, 10.77, 0.0], [0.0, 0.0, 23.0]], "adsorbate": ["Si -1.51 1.00 2.43", "H -0.24 0.16 2.04", "H -0.80 1.94 3.37", "H -2.12 -0.03 3.35"], "nearest_atoms_of_the_slab": ["Ti 0.00 0.00 0.00", "Ti -2.47 1.65 0.07", "N -2.07 -0.46 0.00", "N -0.38 2.09 0.00", "N 0.43 -2.08 0.07", "N 2.09 0.41 0.07", "Ti -1.65 -2.50 -0.08", "Ti 1.68 2.48 -0.08", "N -4.55 1.23 0.07", "N -2.89 3.73 0.07"]}}, "as_the_other_functionals_relaxed_it": {"rev-vdW-DF2": {"lattice_longer_by_percent": 0.1, "bond_from_its_Si_to_Ti_ang": 2.65}, "vdW-DF2": {"lattice_longer_by_percent": 2.5, "binding": "Its Si is bonded to 1 Ti of the surface; 1 of its H is bonded to 1 Ti of the surface.", "bond_from_its_Si_to_Ti_ang": 2.7}, "RPBE": {"lattice_longer_by_percent": 1.2, "binding": "Its Si is bonded to 1 Ti of the surface; 1 of its H is bonded to 1 Ti of the surface.", "bond_from_its_Si_to_Ti_ang": 2.69}}, "orbital_levels_from_the_vacuum_eV": {"about": "An empty level within 1.2 eV of the vacuum is left out.", "r²SCAN+rVV10": {"free_adsorbate": {"highest_filled": -5.62, "lowest_empty": -2.9}}}, "notes_on_the_results": {"doubts": ["In r²SCAN+rVV10, the DFT code gave the warning density_in_vacuum for the slab with the adsorbate.", "In rev-vdW-DF2, the DFT code gave the warning density_in_vacuum for the slab with the adsorbate."]}, "runs_below": "They are those on the slab with its adsorbate, and any that ran out of memory. The references' had like inputs, and are left out with their warnings. The first steps were stopped after six on purpose, which the DFT code can call a failure.", "run_times": ["relaxations with a learned potential, and not DFT (108 atoms): 23 s on one shared H100.", "search for poses with the learned potential PET-MAD-S 1.6.0 and D3 (108 atoms): 557 s on 16 vCPUs (Intel Xeon).", "r²SCAN+rVV10 first steps from several poses in the DFT code, 3 runs (108 atoms): 503 to 1,567 s each on 8 vCPUs (AMD EPYC, Intel Xeon).", "r²SCAN+rVV10 relaxation, 2 runs (108 atoms): 221 to 285 s each on 8 vCPUs (AMD EPYC).", "r²SCAN+rVV10 forces at displaced structures, for vibrations, in the DFT code (108 atoms): 1,780 s on 8 vCPUs (AMD EPYC).", "r²SCAN+rVV10 single point (108 atoms): 1,010 s on 16 vCPUs (AMD EPYC).", "r²SCAN+rVV10 single point (108 atoms): 416 s on 8 vCPUs (AMD EPYC).", "rev-vdW-DF2 relaxation (108 atoms): 71 s on 8 vCPUs (AMD EPYC).", "rev-vdW-DF2 single point (108 atoms): 127 s on 8 vCPUs (AMD EPYC).", "vdW-DF2 relaxation (108 atoms): 135 s on 8 vCPUs (AMD EPYC).", "vdW-DF2 single point (108 atoms): 162 s on 8 vCPUs (AMD EPYC).", "RPBE relaxation (108 atoms): 80 s on 8 vCPUs (AMD EPYC).", "RPBE single point (108 atoms): 148 s on 8 vCPUs (AMD EPYC)."]}